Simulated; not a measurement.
{"formula": "Ag2HgSiTe2Se2", "space_group": "Fmm2", "property": "spin–orbit splittings at the band edges", "method": {"name": "r²SCAN with spin–orbit coupling", "program": "dft", "known_error": "In our tests on 11 semiconductors with no atom heavier than tellurium, r²SCAN's split-off energies were typically 5% under the measured ones (in Carrier and Wei, arXiv:cond-mat/0403409), while its gaps are usually too narrow, and its spin splittings have had only one test against measurement (Sakano et al., arXiv:1205.3005)."}, "notes": ["The bands, and so the gap, were made self-consistent with spin–orbit coupling, with no atom moved.", "Coordinates of k are in the reciprocal axes of the conventional cell.", "The remaining notes are on the crystal's structure and ground state.", "r²SCAN+rVV10 puts Cu's and Ag's filled d levels too high, so such a compound's gap is typically 0.6 to 1.1 eV too narrow, and can close."], "caution": "Some of these results are doubtful; see the notes after them.", "values": {"r²SCAN_gap_without_the_coupling_eV": 0.17, "r²SCAN_gap_with_the_coupling_eV": 0.18, "valence_top_at": "near k = (1, 0.04, 0)", "conduction_bottom_at": "near k = (0.02, 0, 0)", "valence_spin_splitting_meV": 26, "valence_spin_splitting_coefficient_α_eV_Å": 0.49, "conduction_spin_splitting_meV": 42, "conduction_spin_splitting_coefficient_α_eV_Å": 1.5}, "structure": {"cell": {"a": 8.542, "b": 8.739, "c": 12.099}, "sites": [["Ag", "8b", 0.25, 0.25, 0], ["Hg", "4a", 0, 0, 0.2464], ["Si", "4a", 0, 0, 0.7229], ["Te", "8c", 0, 0.2215, 0.8571], ["Se", "8d", 0.2218, 0, 0.617]], "relaxed_in": "r²SCAN+rVV10", "starting_structure": "a calculated one from the Open Quantum Materials Database"}, "ground_state": {"method": "r²SCAN+rVV10", "program": "dft", "energy_above_hull_meV_per_atom": 77, "magnetic_order": "none"}, "notes_on_the_results": {"notes": ["r²SCAN's gap with the coupling, 0.18 eV, is well under HSE06's with spin–orbit coupling, 0.62, which can make the spin splittings many times too large.", "Without the coupling, neither edge is a threefold level that lies clear of the other bands, so no split-off energy is given.", "Spins at the valence edge: the band's two branches lie 26 meV apart. The edge lies 0.030 Å⁻¹ from the zone-boundary point k = (1, 0, 0), where time reversal makes them meet, and 7.7 meV higher than the band there. Near that point they part by 2αk, with a linear coefficient α of 0.49 eV Å along [0 1 0], 0.28 along [1 0 0], and next to nothing at right angles to both. The spins circle round the point at right angles to k, in Rashba's pattern. Their component along any one axis makes up at most 71% of their squared length, with each direction of k weighted by its splitting squared. Rashba's pattern makes up 95% of the spins' squared length, with the same weights.", "Spins at the conduction edge: the band's two branches lie 42 meV apart. The edge lies 0.015 Å⁻¹ from Γ, where time reversal makes them meet, and 11 meV lower than the band there. Near Γ they part by 2αk, with a linear coefficient α of 1.46 eV Å across [0 0 1] and next to nothing along it. The spins circle round the point at right angles to k, in Rashba's pattern. Their component along any one axis makes up at most 55% of their squared length, with each direction of k weighted by its splitting squared. But the spin–orbit field that splits the branches keeps less to one axis than the spins do, since they follow it more fully along some axes than along others. The field's share, which is the largest α² over the sum of α² along α's three principal axes, is 52%, and counts as the overall share. Rashba's pattern makes up 100% of the spins' squared length, with the same weights."]}, "run_times": {"this_property": ["r²SCAN single point, 2 runs (8 atoms): 12 s (45 k-points) and 30 s (180 k-points) on 4 vCPUs (AMD EPYC).", "r²SCAN single point with band energies (8 atoms, 5×5×5 k-mesh, bands at 115 k-points): 16 s on 16 vCPUs (AMD EPYC).", "r²SCAN single point with band energies (8 atoms, 5×5×5 k-mesh, bands at 8 k-points): 22 s on 4 vCPUs (AMD EPYC).", "r²SCAN+SOC single point with band energies (8 atoms, 75 k-points, with a search for the band edges over many further k-points): 73 s on 16 vCPUs (AMD EPYC).", "Together these used 28 vCPU-minutes."]}}